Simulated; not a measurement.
{"formula": "Ti2Se3", "space_group": "C2/c", "property": "relaxed structure and formation energy", "method": {"name": "r²SCAN", "program": "dft", "known_error": "On compounds other than oxides and halides in our tests, it missed measured formation enthalpies by 0.06 eV per atom and volumes by 1.6% on average. Its competing phases and elements may have used any of our builds. Put on one zero, their energies agreed within 0.13 meV per atom in nine of ten, but about one magnetic run in fifty ended in another state."}, "notes": ["A learned potential took the relaxation's first steps, and DFT finished it. No distortion of lower symmetry was looked for, except any that an order of spins or orbitals brings, so the crystal may be unstable against one.", "The hull is built from a list of measured and predicted phases of these elements, in the same method. Most of those were relaxed by a learned potential and then loosely by DFT, which in a few left the potential's cell as it was.", "In our tests the cohesive energies of 22 transition metals missed by 0.4 eV per atom on average, and a compound carries its elements' errors in proportion.", "The states at the Fermi level are averaged over about 0.1 eV.", "A label such as Ti1 counts that element's sites, in the structure's order.", "The formation energy is relative to ω-Ti (lower in r²SCAN than its usual form) and trigonal Se.", "Without a U, r²SCAN can turn an insulating sulfide or selenide with moments into a metal, as r²SCAN did GaV₄S₈ in our tests, though most such metals had no gap in HSE06 either.", "r²SCAN can give a metal moments that are too large, or that the real one lacks, and can choose the wrong order."], "values": {"formation_energy_eV_per_atom": -1.274, "energy_above_hull_meV_per_atom": 85, "cohesive_energy_eV_per_atom": 4.66, "band_gap_eV": 0.0, "states_at_fermi_level_per_eV_per_atom": 0.37, "unenhanced_sommerfeld_coefficient_mJ_per_K2_per_mol_of_atoms": 0.88, "density_g_per_cm3": 5.38, "volume_Å3_per_atom": 20.54, "magnetic_order": "antiferromagnetic", "kind_of_order_is_decided_in_this_method": true, "net_moment_μB_per_formula_unit": 0.0, "dimensions_of_bonding": 3, "is_polar": false, "nearest_neighbours_Å": {"Ti–Se": 2.52}, "neighbours": {"Ti1": "6 Se (2 at 2.55, 2 at 2.56 and 2 at 2.65 Å) and 1 Ti at 3.40 Å [TiSe₆ octahedron, angles 86 to 95°]", "Ti2": "6 Se (2 at 2.52, 2 at 2.60 and 2 at 2.68 Å) and 3 Ti (1 at 3.40 and 2 at 3.49 Å) [TiSe₆ octahedron, angles 87 to 97°]", "Se1": "4 Ti (2 at 2.56 and 2 at 2.68 Å)", "Se2": "4 Ti at 2.52 to 2.65 Å"}, "lowest_mixture_of_other_formulas": [{"formula": "Ti5Se8", "space_group": "C2/m", "share_of_atoms": 0.65, "formation_energy_eV_per_atom": -1.353, "structure_is_by_analogy": true}, {"formula": "Ti3Se4", "space_group": "P6_3/m", "share_of_atoms": 0.35, "formation_energy_eV_per_atom": -1.366, "structure_is_from": "the Materials Project"}], "energy_above_that_mixture_meV_per_atom": 83}, "structure": {"cell": {"a": 6.369, "b": 10.889, "c": 6.245, "beta": 108.45}, "sites": [["Ti", "4e", 0, 0.2399, 0.25], ["Ti", "4e", 0, 0.928, 0.25], ["Se", "4c", 0.25, 0.25, 0], ["Se", "8f", 0.2412, 0.4178, 0.4987]], "relaxed_in": "r²SCAN", "before_relaxation": {"source": "a calculated one from the Alexandria database", "space_group": "C2/c", "cell": {"a": 6.338, "b": 10.864, "c": 6.215, "beta": 109.23}, "sites": [["Ti", "4e", 0, 0.2443, 0.25], ["Ti", "4e", 0, 0.9189, 0.25], ["Se", "4c", 0.25, 0.25, 0], ["Se", "8f", 0.2388, 0.4201, 0.5022]]}}, "notes_on_the_results": {"notes": ["Through its 6 Se, each Ti shares edges with 7 Ti, and corners with 4 Ti (Ti–Se–Ti 174 to 180°).", "The crystal lies 85 meV per atom above another structure of this formula, one from OQMD in space group P2_1/m. That structure has a formation energy of −1.359 eV per atom and 20.8 Å³ per atom, and is listed with 10 atoms in its primitive cell. On its own mesh of k-points, that structure's gap is zero in r²SCAN (a full calculation may find another magnetic order, and a gap that differs by about 1 eV)."]}, "run_times": {"relaxation_and_ground_state": ["The learned potential PET-MAD, first guess at the structure, which DFT may not use (10 atoms): 13 s on 4 vCPUs (AMD EPYC).", "r²SCAN single point, 2 runs (10 atoms): 19 s (180 k-points, light settings) and 36 s (60 k-points, spin-polarised) on 4 vCPUs (Intel Xeon).", "r²SCAN single point, 26 runs (spin-polarised): from 7 s (10 atoms, 180 k-points, light settings) to 69 s (20 atoms, 256 k-points) on 16 vCPUs, summing to 12 min.", "r²SCAN relaxation, 2 runs (spin-polarised): 72 s (20 atoms, 108 k-points, 7 steps) and 2.3 min (10 atoms, 192 k-points, 10 steps) on 16 vCPUs (Intel Xeon).", "r²SCAN single point with band energies (20 atoms, 256 k-points, bands at 200 k-points, spin-polarised): 2.3 min on 16 vCPUs (Intel Xeon).", "Together these used 4.7 vCPU-hours."]}}